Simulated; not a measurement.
{"material": "amorphous Ta₅₉Ti₂₃Te₁₈ oxide", "family": "optical oxide films and glasses", "design": {"base": "Ta", "second": "Ti", "second_percent": 23, "third": "Te", "third_percent": 18, "fourth": null, "fourth_percent": 0}, "nominal_atomic_percent": {"O": 69.65, "Ta": 17.91, "Te": 5.46, "Ti": 6.98}, "method": "One cell of this glass, which learned potentials quenched from the melt and DFT then relaxed. One cell's values scatter about the glass's. Springs kept the hot anions from pairing. So fast a quench leaves more disorder than a real glass has, and the composition may really crystallise or unmix. VASP then calculated the cells in r²SCAN+rVV10 at one k-point, without spin. A cell counts as relaxed if no force is over 0.15 eV/Å. A learned potential proposes how the ions follow a strain or a field, and directions in which it slides are pinned. That can leave one cell's modulus a fifth too high. The moduli are Voigt's averages, an upper bound. Neighbours are counted within 1.32 times the cation's usual distance to its three nearest anions, and their means are over the cations. The mean bond length averages each kind of bond's median. The formation energy is from the elements' crystals and molecules, whose runs had their own cutoff and k-meshes, with no correction. The electrons' responses are plain r²SCAN's. The spectrum is of independent electrons on a finer mesh, with the empty bands raised by HSE06's shift. Tauc's line is fitted where α is 30,000 to 200,000 per cm, and no gap is given where it ends well below the cells' lowest transitions. The index is at 633 nm, from ε∞ in a finite field, with that spectrum's dispersion.", "check_against_measurements": {"summary": "Against measurements on dense films and bulk glasses of oxides and oxynitrides, this method's mean error, and its root-mean-square error in a change, were: density 1% low and 5% (45 cases); Young's modulus 18% low and 21% (29 cases); index 1% high and 3% (34 cases); dielectric constant κ 3% low and 37% (76 cases); Tauc gap 13% low and 23% (31 cases, and 1 with no value). Over amorphous materials of all sorts, they were 1% high and 2% for 50 bond lengths, and 1% high and 13% for 53 coordination numbers. No formation energy or thermal conductivity was compared.", "properties": {"density": {"bar": "met", "least_change_taken_as_resolved": "12%"}, "Young's modulus": {"bar": "missed, with an error in a change of 21% (23% among films), against a bar of 11% and 64% for predicting no change", "least_change_taken_as_resolved": "26%"}, "refractive index": {"bar": "missed, with an error in a change of 4.1% among films, against a bar of 3.5% and 19% for predicting no change", "least_change_taken_as_resolved": "7%"}, "dielectric constant κ": {"bar": "missed, with an error in a change of 37% (45% among films), against a bar of 15% and 90% for predicting no change", "least_change_taken_as_resolved": "57%"}, "Tauc gap": {"bar": "missed, with an error in a change of 23%, against a bar of 9% and 39% for predicting no change", "least_change_taken_as_resolved": "26%"}, "mean bond length": {"bar": "missed, with an error in a change of 2.7% among films, against a bar of 2% and 22% for predicting no change", "least_change_taken_as_resolved": "4%"}, "mean coordination number": {"bar": "missed, with an error in a change of 13% (15% among films), against a bar of 10% and 69% for predicting no change", "least_change_taken_as_resolved": "17%"}}}, "atoms_in_the_cell": {"O": 71, "Ta": 18, "Te": 6, "Ti": 7}, "density_g_per_cm3": 6.183, "youngs_modulus_gpa": 71.333, "mean_coordination": 5.258, "mean_bond_length_angstrom": 1.945, "formation_energy_ev_per_atom": -2.734, "static_dielectric_constant": 19.015, "refractive_index": 2.12, "tauc_gap_ev": 4.212, "bulk_modulus_gpa": 50.477, "shear_modulus_gpa": 28.207, "electronic_dielectric_constant": 4.283, "hse06_gap_between_levels_at_gamma_ev": 3.765, "failures": [], "structure_from_the_learned_potential": {"cubic_cell_side_angstrom": 11.417, "positions_angstrom": {"O": [[8.404, 10.371, 2.91], [8.09, 4.578, 6.5], [8.714, 0.036, 10.081], [5.608, 5.812, 0.397], [7.2, 2.364, 10.444], [10.114, 8.603, 1.731], [8.341, 5.909, 2.872], [9.862, 2.804, 1.02], [8.563, 7.347, 0.247], [5.666, 6.302, 2.873], [6.82, 0.42, 0.862], [0.94, 3.768, 11.273], [4.754, 0.804, 10.863], [3.3, 0.148, 8.582], [7.413, 10.468, 7.487], [8.977, 5.99, 8.365], [3.529, 7.219, 1.669], [1.227, 1.411, 7.21], [0.159, 6.233, 7.409], [10.814, 5.97, 10.291], [5.67, 8.548, 4.796], [3.538, 7.879, 10.101], [9.905, 6.509, 5.211], [0.851, 8.064, 5.343], [3.387, 5.488, 8.868], [10.869, 0.348, 8.632], [3.028, 5.185, 0.078], [6.707, 4.723, 8.916], [2.563, 2.008, 10.354], [10.423, 0.599, 5.772], [1.273, 9.875, 7.439], [7.911, 4.871, 0.255], [5.241, 6.278, 6.886], [3.325, 10.023, 4.182], [10.381, 0.775, 3.296], [5.352, 11.205, 5.858], [9.816, 9.336, 5.075], [8.502, 1.525, 7.458], [2.631, 7.427, 7.481], [5.632, 3.319, 1.091], [7.819, 0.375, 5.137], [5.975, 0.957, 8.617], [6.087, 7.185, 9.136], [9.977, 3.937, 4.217], [7.702, 7.851, 7.363], [7.011, 8.297, 1.94], [0.857, 2.826, 5.102], [7.187, 3.79, 4.104], [0.988, 7.898, 0.275], [10.384, 0.07, 0.679], [0.602, 3.149, 2.507], [6.14, 2.404, 6.317], [4.728, 4.7, 4.678], [1.192, 4.417, 8.83], [4.605, 3.466, 10.122], [10.338, 9.043, 10.381], [7.099, 6.397, 5.292], [3.389, 7.226, 4.978], [3.707, 1.161, 1.7], [2.311, 4.639, 6.219], [3.662, 2.21, 5.17], [1.292, 0.927, 1.228], [3.382, 2.841, 8.015], [9.944, 3.642, 9.834], [3.117, 10.055, 0.549], [10.702, 5.812, 1.344], [4.799, 8.878, 7.751], [6.5, 9.926, 10.042], [10.574, 3.509, 7.262], [1.149, 11.008, 10.297], [5.71, 1.664, 3.331]], "Ta": [[2.802, 0.517, 0.194], [11.03, 1.551, 1.786], [9.321, 11.034, 4.446], [5.523, 2.964, 4.704], [6.55, 9.04, 8.335], [2.775, 8.243, 0.281], [2.67, 3.993, 10.09], [5.191, 6.623, 4.848], [10.643, 4.327, 0.084], [6.476, 4.027, 10.653], [6.908, 0.388, 10.376], [2.393, 2.722, 6.373], [10.297, 1.625, 7.284], [7.335, 6.392, 1.418], [8.439, 5.065, 4.67], [10.561, 10.83, 10.355], [10.485, 4.981, 8.559], [7.188, 5.966, 7.48]], "Te": [[5.166, 10.293, 4.201], [4.226, 5.398, 1.677], [2.558, 8.761, 6.0], [0.393, 4.255, 3.998], [10.518, 7.933, 6.252], [8.423, 9.388, 1.257]], "Ti": [[1.493, 11.322, 8.371], [1.933, 5.693, 7.602], [10.56, 7.363, 0.349], [4.293, 1.57, 9.116], [5.487, 1.596, 1.513], [6.849, 0.657, 6.758], [4.368, 7.126, 8.533]]}}, "structure_relaxed_by_dft": {"cubic_cell_side_angstrom": 11.385, "positions_angstrom": {"O": [[8.384, 10.379, 2.915], [8.123, 4.562, 6.503], [8.693, 0.023, 10.095], [5.587, 5.796, 0.38], [7.151, 2.345, 10.479], [10.068, 8.568, 1.751], [8.314, 5.855, 2.867], [9.812, 2.725, 0.973], [8.525, 7.326, 0.235], [5.664, 6.242, 2.852], [6.744, 0.379, 0.871], [0.906, 3.747, 11.186], [4.709, 0.76, 10.771], [3.294, 0.184, 8.474], [7.435, 10.46, 7.501], [8.924, 6.044, 8.37], [3.54, 7.166, 1.664], [1.181, 1.439, 7.192], [0.141, 6.257, 7.375], [10.751, 5.951, 10.254], [5.669, 8.503, 4.795], [3.517, 7.851, 10.071], [9.889, 6.501, 5.177], [0.834, 8.044, 5.302], [3.374, 5.471, 8.824], [10.85, 0.421, 8.69], [3.029, 5.13, 0.079], [6.673, 4.719, 8.894], [2.537, 1.991, 10.284], [10.389, 0.597, 5.821], [1.215, 9.856, 7.443], [7.911, 4.84, 0.258], [5.209, 6.272, 6.856], [3.366, 9.993, 4.174], [10.415, 0.783, 3.33], [5.376, 11.151, 5.843], [9.8, 9.314, 5.065], [8.476, 1.569, 7.46], [2.629, 7.42, 7.442], [5.569, 3.374, 1.138], [7.815, 0.433, 5.129], [5.972, 0.959, 8.6], [6.069, 7.183, 9.114], [9.985, 3.909, 4.185], [7.639, 7.843, 7.263], [7.03, 8.265, 1.988], [0.894, 2.797, 4.979], [7.205, 3.715, 4.126], [0.973, 7.842, 0.301], [10.411, 0.021, 0.727], [0.578, 3.241, 2.415], [6.106, 2.418, 6.358], [4.722, 4.663, 4.656], [1.154, 4.451, 8.795], [4.591, 3.428, 10.091], [10.302, 8.988, 10.357], [7.073, 6.331, 5.271], [3.358, 7.212, 4.94], [3.723, 1.162, 1.68], [2.261, 4.631, 6.162], [3.672, 2.164, 5.183], [1.327, 0.975, 1.214], [3.316, 2.895, 7.996], [9.893, 3.619, 9.757], [3.111, 10.011, 0.602], [10.644, 5.763, 1.334], [4.784, 8.877, 7.714], [6.464, 9.872, 10.035], [10.583, 3.544, 7.196], [1.185, 10.955, 10.288], [5.704, 1.622, 3.339]], "Ta": [[2.815, 0.489, 0.163], [11.03, 1.551, 1.794], [9.32, 11.027, 4.458], [5.52, 2.932, 4.711], [6.531, 9.018, 8.309], [2.759, 8.199, 0.302], [2.634, 3.966, 10.035], [5.182, 6.597, 4.839], [10.566, 4.282, 0.076], [6.445, 4.026, 10.628], [6.873, 0.363, 10.351], [2.355, 2.706, 6.324], [10.288, 1.661, 7.31], [7.307, 6.371, 1.418], [8.446, 5.027, 4.65], [10.54, 10.78, 10.359], [10.428, 4.999, 8.517], [7.175, 5.952, 7.44]], "Te": [[5.201, 10.257, 4.187], [4.216, 5.333, 1.671], [2.548, 8.723, 5.934], [0.415, 4.271, 3.95], [10.492, 7.912, 6.232], [8.405, 9.38, 1.29]], "Ti": [[1.477, 11.293, 8.356], [1.916, 5.688, 7.558], [10.504, 7.329, 0.348], [4.275, 1.598, 9.046], [5.48, 1.611, 1.531], [6.863, 0.673, 6.767], [4.337, 7.118, 8.515]]}}, "run_times": ["melt and quench on the learned potential PET-MAD-S 1.6 (with VASP's single points, to correct its pressure), 6 runs (99 to 102 atoms): 7,339 to 13,269 s each on 4 vCPUs (AMD EPYC).", "r²SCAN+rVV10 relaxation in VASP, 6 runs (99 to 102 atoms): 537 to 2,819 s each on 16 vCPUs (AMD EPYC, Intel Xeon).", "r²SCAN response to a field in VASP, 4 runs (99 to 102 atoms): 2,335 to 2,915 s each on 16 vCPUs (AMD EPYC).", "r²SCAN+rVV10 force constants in VASP, 4 runs (99 to 102 atoms): 581 to 961 s each on 16 vCPUs (AMD EPYC, Intel Xeon).", "r²SCAN+rVV10 elastic constants in VASP, 6 runs (99 to 102 atoms): 992 to 2,675 s each on 16 vCPUs (AMD EPYC, Intel Xeon).", "HSE06 levels in VASP, 4 runs (99 to 102 atoms): 225 to 335 s each on 16 vCPUs (AMD EPYC, Intel Xeon).", "r²SCAN optical spectrum in VASP, 4 runs (99 to 102 atoms): 540 to 941 s each on 16 vCPUs (AMD EPYC, Intel Xeon)."]}